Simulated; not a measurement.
{"formula": "SrLa2Co3O9", "space_group": "P1", "property": "electric field gradients and quadrupole couplings", "method": {"name": "r²SCAN+U (U = 2.3 eV on Co)", "program": "dft", "known_error": "In our tests on 74 crystals, none a known magnet or with a U, 83 quadrupole couplings lay typically 10% from the measured ones, but small ones can be far off, and in four salts with nearly degenerate d orbitals Fe's Mössbauer splittings were mostly 1.6 to 3 times too large."}, "notes": ["The gradients are for atoms at rest. Vzz is the tensor's principal value of largest size. A coupling is the size of eQVzz/h, for the isotope's tabulated quadrupole moment Q (Stone, IAEA, INDC(NDS)-0833, 2021). A site's number counts its element's sites in the structure's order.", "The gradients are those of the magnetic state, whose order, uneven filling of the orbitals or slight distortion can give a site a gradient or an asymmetry that the structure's symmetry forbids. Where it makes a site's atoms differ, the largest is given. An NQR line leaves out the hyperfine field of that order, which would split it.", "The remaining notes are on the crystal's structure and ground state.", "In our tests on oxides, the gap in r²SCAN with a U missed measured ones by 0.5 eV on average, and was about as often too wide as too narrow.", "r²SCAN+U can choose the wrong magnetic order, or give one to a crystal that really has none."], "caution": "The crystal's structure or ground state is in some doubt; see the notes after the results.", "values": {"sites": {"Sr1": {"Vzz_1e21_V_per_m2": -2.78, "asymmetry": 0.6, "isotope": "87Sr", "quadrupole_coupling_size_MHz": 20.5, "highest_NQR_line_MHz": 3.31}, "Sr2": {"Vzz_1e21_V_per_m2": -2.59, "asymmetry": 0.19, "isotope": "87Sr", "quadrupole_coupling_size_MHz": 19.1, "highest_NQR_line_MHz": 3.17}, "La1": {"Vzz_1e21_V_per_m2": -3.28, "asymmetry": 0.23, "isotope": "139La", "quadrupole_coupling_size_MHz": 16.3, "highest_NQR_line_MHz": 3.48}, "La2": {"Vzz_1e21_V_per_m2": 4.96, "asymmetry": 0.6, "isotope": "139La", "quadrupole_coupling_size_MHz": 24.7, "highest_NQR_line_MHz": 5.09}, "La3": {"Vzz_1e21_V_per_m2": -3.01, "asymmetry": 0.46, "isotope": "139La", "quadrupole_coupling_size_MHz": 15.0, "highest_NQR_line_MHz": 3.15}, "La4": {"Vzz_1e21_V_per_m2": -3.59, "asymmetry": 0.64, "isotope": "139La", "quadrupole_coupling_size_MHz": 17.9, "highest_NQR_line_MHz": 3.67}, "Co1": {"Vzz_1e21_V_per_m2": 11.0, "asymmetry": 0.1, "Vzz_axis": "towards a neighbouring O", "isotope": "59Co", "quadrupole_coupling_size_MHz": 111, "highest_NQR_line_MHz": 23.8}, "Co2": {"Vzz_1e21_V_per_m2": 4.3, "asymmetry": 0.6, "Vzz_axis": "towards a neighbouring O", "isotope": "59Co", "quadrupole_coupling_size_MHz": 43.6, "highest_NQR_line_MHz": 8.99}, "Co3": {"Vzz_1e21_V_per_m2": 12.0, "asymmetry": 0.11, "Vzz_axis": "at 57° to its shortest bond (to O)", "isotope": "59Co", "quadrupole_coupling_size_MHz": 121, "highest_NQR_line_MHz": 26.0}, "Co4": {"Vzz_1e21_V_per_m2": 13.1, "asymmetry": 0.3, "Vzz_axis": "towards a neighbouring O", "isotope": "59Co", "quadrupole_coupling_size_MHz": 133, "highest_NQR_line_MHz": 28.3}, "Co5": {"Vzz_1e21_V_per_m2": -16.3, "asymmetry": 0.23, "Vzz_axis": "towards a neighbouring O", "isotope": "59Co", "quadrupole_coupling_size_MHz": 165, "highest_NQR_line_MHz": 35.2}, "Co6": {"Vzz_1e21_V_per_m2": 12.5, "asymmetry": 0.17, "Vzz_axis": "towards a neighbouring O", "isotope": "59Co", "quadrupole_coupling_size_MHz": 127, "highest_NQR_line_MHz": 27.1}, "O1": {"Vzz_1e21_V_per_m2": 7.47, "asymmetry": 0.38, "isotope": "17O", "quadrupole_coupling_size_MHz": 4.63, "highest_NQR_line_MHz": 1.35}, "O2": {"Vzz_1e21_V_per_m2": 6.95, "asymmetry": 0.28, "isotope": "17O", "quadrupole_coupling_size_MHz": 4.3, "highest_NQR_line_MHz": 1.27}, "O3": {"Vzz_1e21_V_per_m2": 11.7, "asymmetry": 0.23, "isotope": "17O", "quadrupole_coupling_size_MHz": 7.21, "highest_NQR_line_MHz": 2.14}, "O4": {"Vzz_1e21_V_per_m2": 7.7, "asymmetry": 0.17, "isotope": "17O", "quadrupole_coupling_size_MHz": 4.76, "highest_NQR_line_MHz": 1.42}, "O5": {"Vzz_1e21_V_per_m2": 14.1, "asymmetry": 0.27, "isotope": "17O", "quadrupole_coupling_size_MHz": 8.72, "highest_NQR_line_MHz": 2.58}, "O6": {"Vzz_1e21_V_per_m2": 10.3, "asymmetry": 0.27, "isotope": "17O", "quadrupole_coupling_size_MHz": 6.36, "highest_NQR_line_MHz": 1.88}, "O7": {"Vzz_1e21_V_per_m2": 7.1, "asymmetry": 0.29, "isotope": "17O", "quadrupole_coupling_size_MHz": 4.39, "highest_NQR_line_MHz": 1.3}, "O8": {"Vzz_1e21_V_per_m2": 8.32, "asymmetry": 0.13, "isotope": "17O", "quadrupole_coupling_size_MHz": 5.15, "highest_NQR_line_MHz": 1.54}, "O9": {"Vzz_1e21_V_per_m2": 12.2, "asymmetry": 0.09, "isotope": "17O", "quadrupole_coupling_size_MHz": 7.55, "highest_NQR_line_MHz": 2.26}, "O10": {"Vzz_1e21_V_per_m2": 13.1, "asymmetry": 0.08, "isotope": "17O", "quadrupole_coupling_size_MHz": 8.1, "highest_NQR_line_MHz": 2.43}, "O11": {"Vzz_1e21_V_per_m2": 8.33, "asymmetry": 0.13, "isotope": "17O", "quadrupole_coupling_size_MHz": 5.15, "highest_NQR_line_MHz": 1.54}, "O12": {"Vzz_1e21_V_per_m2": 11.9, "asymmetry": 0.15, "isotope": "17O", "quadrupole_coupling_size_MHz": 7.34, "highest_NQR_line_MHz": 2.19}, "O13": {"Vzz_1e21_V_per_m2": 10.8, "asymmetry": 0.07, "isotope": "17O", "quadrupole_coupling_size_MHz": 6.66, "highest_NQR_line_MHz": 2.0}, "O14": {"Vzz_1e21_V_per_m2": 13.2, "asymmetry": 0.16, "isotope": "17O", "quadrupole_coupling_size_MHz": 8.14, "highest_NQR_line_MHz": 2.43}, "O15": {"Vzz_1e21_V_per_m2": 10.2, "asymmetry": 0.27, "isotope": "17O", "quadrupole_coupling_size_MHz": 6.34, "highest_NQR_line_MHz": 1.88}, "O16": {"Vzz_1e21_V_per_m2": 6.73, "asymmetry": 0.36, "isotope": "17O", "quadrupole_coupling_size_MHz": 4.17, "highest_NQR_line_MHz": 1.22}, "O17": {"Vzz_1e21_V_per_m2": 7.37, "asymmetry": 0.14, "isotope": "17O", "quadrupole_coupling_size_MHz": 4.56, "highest_NQR_line_MHz": 1.36}, "O18": {"Vzz_1e21_V_per_m2": 12.0, "asymmetry": 0.23, "isotope": "17O", "quadrupole_coupling_size_MHz": 7.43, "highest_NQR_line_MHz": 2.21}}}, "structure": {"cell": {"a": 5.442, "b": 8.592, "c": 8.584, "alpha": 66.41, "beta": 71.47, "gamma": 71.78}, "sites": [["Sr", "1a", 0, 0, 0], ["Sr", "1a", 0.499, 0.5031, 0.4962], ["La", "1a", 0.1728, 0.1593, 0.4989], ["La", "1a", 0.3354, 0.3347, 0.9963], ["La", "1a", 0.6581, 0.6698, 0.9981], ["La", "1a", 0.8281, 0.8293, 0.5033], ["Co", "1a", 0.0787, 0.584, 0.2485], ["Co", "1a", 0.2425, 0.7485, 0.7504], ["Co", "1a", 0.4155, 0.9178, 0.2487], ["Co", "1a", 0.5848, 0.0845, 0.7483], ["Co", "1a", 0.7503, 0.2481, 0.2487], ["Co", "1a", 0.9192, 0.4155, 0.7464], ["O", "1a", 0.0046, 0.5087, 0.4869], ["O", "1a", 0.0773, 0.5732, 0.7674], ["O", "1a", 0.1123, 0.1085, 0.2385], ["O", "1a", 0.1836, 0.6607, 1.0022], ["O", "1a", 0.2429, 0.7655, 0.2404], ["O", "1a", 0.2945, 0.8394, 0.497], ["O", "1a", 0.2738, 0.2511, 0.7474], ["O", "1a", 0.4015, 0.9247, 0.7292], ["O", "1a", 0.4026, 0.3905, 0.2576], ["O", "1a", 0.5067, 0.0034, 0.0073], ["O", "1a", 0.5797, 0.596, 0.7451], ["O", "1a", 0.6092, 0.0609, 0.2736], ["O", "1a", 0.7027, 0.1634, 0.4893], ["O", "1a", 0.7318, 0.7505, 0.2485], ["O", "1a", 0.7959, 0.3279, 0.0106], ["O", "1a", 0.7784, 0.2486, 0.7419], ["O", "1a", 0.8962, 0.8996, 0.7589], ["O", "1a", 0.8884, 0.4286, 0.2299]], "relaxed_in": "r²SCAN+U (U = 2.3 eV on Co)", "starting_structure": "a calculated one from the Alexandria database"}, "ground_state": {"method": "r²SCAN+U", "program": "dft", "energy_above_hull_meV_per_atom": 20, "magnetic_order": "ferrimagnetic", "kind_of_order_is_decided_in_this_method": false}, "notes_on_the_results": {"notes": ["By Löwdin's projections, Co4's d orbitals hold 6.91 electrons, and dxy + dx²−y² − (dxz + dyz)/2 − dz² is +0.63, with z along the axis of Vzz; Co5's d orbitals hold 7.09 electrons, and dxy + dx²−y² − (dxz + dyz)/2 − dz² is −0.62, with z along the axis of Vzz; Co6's d orbitals hold 6.91 electrons, and dxy + dx²−y² − (dxz + dyz)/2 − dz² is +0.64, with z along the axis of Vzz. These counts move charge from anions to cations, so they compare only between sites with like neighbours, and to about 0.03 electron. A positive imbalance makes Vzz more positive, but uneven p orbitals, which aren't counted, often outweigh it.", "The remaining notes are on the crystal's structure and ground state.", "Another structure of this formula, one from the Materials Project in space group P-1, lies 8 meV per atom below the crystal.", "The magnetic order is undecided, since the lowest states are too close to rank with confidence.", "In rougher runs, whose k-points may differ, another magnetic order lies only 1.0 meV per magnetic atom above the one that is given, and has a gap in r²SCAN+U that is about 0.4 eV wider.", "The electrons with a U may settle in several states, and this is the lowest that a search found in this cell."]}, "run_times": {"this_property": ["r²SCAN+U single point with electric field gradients (30 atoms, 120 k-points, spin-polarised): 12 min on 16 vCPUs (Intel Xeon).", "r²SCAN+U single point (30 atoms, 120 k-points, spin-polarised): 3.5 min on 16 vCPUs (AMD EPYC).", "Together these used 4.2 vCPU-hours."]}}